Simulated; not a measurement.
{"formula": "Ca2Mg3Zn3Ge3", "space_group": "P-62m", "property": "electric field gradients and quadrupole couplings", "method": {"name": "r²SCAN", "program": "dft", "known_error": "In our tests on 74 crystals, 83 quadrupole couplings of various elements lay typically 10% from the measured ones, and within 25% four times in five, though small ones can be far off."}, "notes": ["The gradients are for atoms at rest. Vzz is the tensor's principal value of largest size. A coupling is the size of eQVzz/h, for the isotope's tabulated quadrupole moment Q (Stone, IAEA, INDC(NDS)-0833, 2021)."], "caution": "Some of these results are doubtful; see the notes after them.", "values": {"sites": {"Ca": {"Vzz_1e21_V_per_m2": -0.9, "asymmetry": 0.0, "isotope": "43Ca", "quadrupole_coupling_size_MHz": 0.89, "highest_NQR_line_MHz": 0.191}, "Mg": {"Vzz_1e21_V_per_m2": -1.29, "asymmetry": 0.12, "isotope": "25Mg", "quadrupole_coupling_size_MHz": 6.21, "highest_NQR_line_MHz": 1.86}, "Zn": {"Vzz_1e21_V_per_m2": 2.95, "asymmetry": 0.29, "Vzz_axis": "at right angles to c", "isotope": "67Zn", "quadrupole_coupling_size_MHz": 8.7, "highest_NQR_line_MHz": 2.57}, "Ge": {"Vzz_1e21_V_per_m2": -0.97, "asymmetry": 0.07, "isotope": "73Ge", "quadrupole_coupling_size_MHz": 4.62, "highest_NQR_line_MHz": 0.77}}}, "structure": {"cell": {"a": 7.903, "c": 4.162}, "sites": [["Ca", "2c", "1/3", "2/3", 0], ["Mg", "3g", 0.2815, 0, 0.5], ["Zn", "3f", 0.807, 0, 0], ["Ge", "3g", 0.6228, 0, 0.5]], "relaxed_in": "r²SCAN", "starting_structure": "a calculated one, made by putting other elements into a structure from the Materials Project or the Crystallography Open Database and relaxing it with the learned potential PET-OMat"}, "ground_state": {"method": "r²SCAN", "program": "dft", "energy_above_hull_meV_per_atom": 19, "magnetic_order": "none"}, "notes_on_the_results": {"notes": ["At Ca, Mg and Ge, a coarser mesh of k-points may change the gradient by up to a quarter, or by 0.04 × 10²¹ V/m² where it is small."]}, "run_times": {"this_property": ["r²SCAN single point with electric field gradients, 2 runs (11 atoms): 40 s (588 k-points) and 55 s (960 k-points) on 4 vCPUs (AMD EPYC)."]}}